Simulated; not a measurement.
{"formula": "Na2HgSnI6", "space_group": "R3", "property": "Mössbauer parameters", "of": {"nucleus": "119Sn"}, "method": {"name": "r²SCAN+rVV10", "program": "dft", "known_error": "In our tests its isomer shifts missed 27 measured ones by 0.12 mm/s on average, and its splittings were typically a quarter off, and too large for tin(II)."}, "notes": ["The parameters are for atoms at rest. Velocities are for the γ ray of 23.87 keV. The splitting has the sign of eQVzz, for the excited level's tabulated quadrupole moment Q of −132 mb (Stone, IAEA, INDC(NDS)-0833, 2021).", "The isomer shift is against CaSnO₃ or SnO₂, from the density at the nucleus by a straight line that is fitted to the measured shifts of 27 sites. How well it ranks similar crystals hasn't been tested.", "Spin–orbit coupling is left out, which can move the gradients at and beside Hg, Sn and I. In our tests it moved some heavy elements' by next to nothing, and Bi's in Bi₂Se₃ by over half.", "The remaining notes are on the crystal's structure and ground state.", "The gap of a halide in r²SCAN+rVV10 is typically 25 to 35% too narrow, by our tests."], "structure": {"cell": {"a": 7.83, "c": 21.977}, "sites": [["Na", "3a", 0, 0, 0], ["Na", "3a", 0, 0, 0.4824], ["Hg", "3a", 0, 0, 0.2411], ["Sn", "3a", 0, 0, 0.8022], ["I", "9b", 0.0029, 0.6573, 0.0693], ["I", "9b", 0.0103, 0.3219, 0.5768]], "relaxed_in": "r²SCAN+rVV10", "starting_structure": "a calculated one from the Alexandria database"}, "values": {"sites": {"Sn": {"isomer_shift_mm_per_s": 3.86, "quadrupole_splitting_mm_per_s": 0.18, "Vzz_1e21_V_per_m2": -2.16, "asymmetry": 0, "Vzz_axis": "along c"}}}, "ground_state": {"method": "r²SCAN+rVV10", "program": "dft", "energy_above_hull_meV_per_atom": 41, "magnetic_order": "none"}, "notes_on_the_results": {"notes": ["By Löwdin's projections, Sn's valence shell holds 1.94 s and 1.72 p electrons, of which the p orbital along the axis of Vzz holds 0.61 electrons, and the two across it 0.56 each on average. These counts move charge from anions to cations, so they compare only between sites with like neighbours, and to about 0.03 electron. In our tests an imbalance of under 0.2 electron followed the gradient poorly. In a few test crystals an s electron was worth about +3.6 mm/s of shift, and a p electron −0.4."]}, "run_times": {"this_property": ["r²SCAN+rVV10 single point with electric field gradients (10 atoms, 100 k-points): 22 s on 4 vCPUs (AMD EPYC).", "r²SCAN+rVV10 single point (10 atoms, 100 k-points): 27 s on 4 vCPUs (AMD EPYC).", "Together these used 3.3 vCPU-minutes."]}}